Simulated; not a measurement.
{"material": "amorphous SiO₂/largely crystalline HfO₂ with an oxide layer of 50% La and 50% Nb", "family": "dipole layers between amorphous silica and largely crystalline hafnia", "design": {"dopant": "La", "codopant": "Nb", "share": 50}, "added_cations_1e14_per_cm2": {"La": 3.63, "Nb": 3.63}, "method": "Learned potentials made this structure. NEP89 quenched the two films, and PET-MAD relaxed them, and then, with every mass set to 25 u, melted the middle of the stack at 5000 K, held it at 3200 K for 4.5 ps, cooled it to 1400 K in 9 ps and then to 100 K, and relaxed it. r²SCAN at 500 eV (PAW, Γ point, dipole correction) then relaxed it for up to 12 steps, towards 0.12 eV/Å. Atoms tagged 0 stayed where the potentials put them, and those tagged 2 moved as one body. The undoped stacks' and crystalline oxides' values were calculated beforehand in the DFT code, with the same PAW files. A threshold shift is the vacuum step of a blank, which is the same stack with a layer of HfO₂, less this stack's.", "check_against_measurements": "This method missed its check: for six elements, differences between mean shifts were 0.32 V off, where 0.25 was allowed and predicting no change gives 0.44. That supports a large change's direction, and not its size. The other quantities are unchecked. No measured shift was compared for Nb.", "limits": "There is no silicon channel, gate metal or fixed charge, and the layer was put at the interface by hand. The potentials have no explicit long-range electrostatics. PET-MAD's energies favour large dipoles more than r²SCAN's do, so it probably exaggerates differences between layers. The slab's free faces can set its gap. The melt's height is fixed by an assumed volume for each oxide, which the added thickness mostly repeats.", "note": "This is one small glass. Its step scatters from glass to glass by 0.6 to 1.2 V, depending on the layer, so only the mean of many is a prediction. A state's shares are as the DFT code divides it among the atoms, and another division would give other shares.", "zero_of_the_shifts": "The blank only adds HfO₂ to HfO₂, which should shift nothing, yet its vacuum step lies 0.26 ± 0.05 V from that of the stack with no layer, for an unknown cause. So the zero of these shifts is unsure by about that much, and those from the blank were mostly more negative than the measured ones.", "threshold_shift_of_all_cells_V": {"mean": -0.347, "standard_error": 0.067, "cells": 127, "mean_from_the_stack_with_no_layer": -0.077}, "r2SCAN": {"vacuum_step_hafnia_less_silica_eV": -1.082, "slab_gap_eV": 3.54, "highest_filled_state_shares": {"Si": 0.0, "O": 0.95, "Hf": 0.04, "Nb": 0.0, "La": 0.0}, "lowest_empty_state_shares": {"Si": 0.02, "O": 0.31, "Hf": 0.01, "Nb": 0.66, "La": 0.01}, "threshold_shift_V": -0.426, "largest_force_left_eV_per_angstrom": 0.112, "dopants": {"La": {"effective_coordination_number": 6.16, "oxygen_bond_angstrom": 2.449, "share_of_its_oxygens_on_Si": 0.17, "share_of_its_oxygens_on_Hf": 0.61}, "Nb": {"effective_coordination_number": 4.2, "oxygen_bond_angstrom": 1.883, "share_of_its_oxygens_on_Si": 0.29, "share_of_its_oxygens_on_Hf": 0.29}}, "Si_O_Si_bridges": 44, "oxygens_on_one_Si": 8, "O_O_bonds": 0}, "structure_from_the_learned_potentials": {"cell_angstrom": [10.5, 10.5, 30.0], "elements": "Si O O O O O O Si O Si O O Si O Si Si O O O O O O O Si O Si Si Si O Si O O Si O Si O O O Si Si O O O O O O Si Si O O O O O O Si Si O O O O O Si Si O O O O Si O Si O Si O Hf Hf O Hf Hf Hf O O Hf Hf O O Hf Hf O Hf O O O O O O O Hf O Hf Hf O O O Hf O O O O O O Hf O O Hf O O O Hf O O O Hf O O O Hf O Hf O O O O O O O Hf Hf O Hf Hf O O O O O Nb O O O O O La O O O Nb La O O O La La O Nb O O O Nb", "tags": "000101010101000101100110101010011100000101101001111000110010110010111110122221212221221211212122211112212211221111111222222112211121212112212111111111111111111111111111", "positions_angstrom": [[4.192, 7.309, 6.552], [10.113, 2.678, 7.228], [5.676, 0.878, 5.43], [3.896, 4.699, 12.465], [7.445, 2.252, 6.935], [3.457, 7.28, 11.992], [2.158, 2.069, 6.706], [4.799, 8.232, 12.108], [2.629, 6.923, 6.324], [10.36, 4.84, 12.056], [1.363, 6.406, 8.652], [2.438, 5.251, 10.598], [7.486, 5.762, 8.886], [6.693, 7.176, 8.773], [5.198, 10.013, 6.249], [8.474, 0.279, 10.084], [8.448, 8.192, 6.685], [7.64, 5.309, 10.427], [7.224, 0.403, 11.096], [10.499, 6.681, 6.284], [5.989, 3.708, 5.562], [2.704, 2.596, 11.344], [9.016, 8.658, 12.951], [3.377, 1.341, 7.502], [0.722, 9.879, 13.297], [1.363, 6.176, 7.024], [9.769, 10.063, 12.621], [5.959, 2.256, 6.312], [4.484, 9.468, 13.057], [1.162, 3.162, 7.388], [6.44, 9.789, 7.27], [6.589, 4.719, 12.889], [1.322, 4.94, 9.535], [10.213, 6.326, 12.688], [8.837, 1.728, 7.532], [5.156, 6.067, 6.192], [8.263, 9.516, 9.088], [6.666, 4.734, 7.932], [5.213, 7.354, 9.39], [7.517, 4.219, 11.618], [4.788, 8.552, 5.645], [2.745, 5.807, 15.887], [4.852, 5.971, 10.188], [4.737, 2.256, 7.412], [4.831, 1.254, 10.629], [1.644, 3.34, 8.943], [6.424, 5.077, 6.338], [6.137, 1.529, 11.538], [9.756, 10.437, 11.043], [1.141, 4.15, 12.784], [8.987, 3.999, 12.299], [8.926, 6.031, 8.202], [8.643, 1.626, 9.14], [3.774, 10.405, 6.918], [2.677, 3.572, 12.62], [6.498, 6.115, 13.744], [4.245, 7.67, 8.149], [7.83, 5.786, 5.837], [5.216, 8.508, 10.552], [1.404, 4.589, 6.701], [8.003, 6.507, 14.101], [9.368, 7.272, 13.701], [8.938, 6.659, 6.692], [8.978, 0.225, 6.92], [9.209, 10.442, 16.156], [2.813, 1.052, 8.999], [10.484, 4.872, 10.434], [3.214, 1.21, 10.609], [2.633, 0.099, 11.631], [3.709, 5.828, 11.327], [5.899, 7.276, 12.825], [8.029, 9.513, 7.478], [5.838, 4.669, 18.524], [9.614, 1.465, 24.144], [4.366, 9.298, 23.043], [0.867, 7.86, 24.567], [6.115, 1.463, 24.144], [0.876, 2.993, 19.42], [9.614, 6.714, 24.143], [4.303, 9.587, 20.887], [2.616, 8.182, 22.75], [7.864, 9.301, 23.046], [2.615, 6.711, 24.14], [4.178, 3.134, 16.809], [0.862, 5.419, 24.509], [0.865, 4.048, 23.041], [9.57, 5.59, 20.457], [7.86, 5.421, 24.516], [2.616, 0.442, 20.442], [0.898, 9.511, 20.88], [7.866, 2.614, 24.57], [9.763, 6.904, 18.628], [6.115, 2.934, 22.755], [9.685, 9.449, 18.93], [7.866, 7.863, 24.57], [4.364, 7.86, 24.569], [7.863, 4.051, 23.044], [6.07, 7.101, 18.999], [7.842, 8.372, 19.155], [6.122, 0.585, 20.353], [7.914, 9.581, 20.883], [2.615, 2.931, 22.749], [4.363, 2.61, 24.568], [4.363, 8.295, 19.29], [7.86, 0.172, 24.518], [9.603, 0.212, 22.559], [7.943, 1.542, 20.317], [9.008, 0.801, 13.37], [0.867, 2.61, 24.568], [2.61, 0.207, 22.558], [2.648, 5.643, 20.424], [0.168, 5.088, 16.561], [2.664, 7.044, 18.837], [4.286, 3.037, 18.861], [0.919, 4.299, 20.986], [1.116, 8.261, 17.132], [4.339, 6.845, 20.724], [0.865, 9.298, 23.042], [9.614, 8.186, 22.755], [6.11, 0.211, 22.558], [0.862, 0.169, 24.511], [4.365, 4.049, 23.041], [2.611, 5.457, 22.557], [3.079, 3.038, 14.079], [6.12, 9.578, 19.002], [6.115, 6.712, 24.143], [6.109, 5.46, 22.557], [6.108, 5.604, 20.451], [5.936, 1.874, 18.718], [0.845, 6.752, 20.652], [4.365, 0.169, 24.514], [5.841, 1.67, 13.103], [6.116, 8.185, 22.755], [4.404, 4.293, 20.753], [9.602, 5.461, 22.558], [6.236, 6.282, 17.103], [9.606, 0.415, 20.411], [9.614, 2.936, 22.755], [2.615, 1.462, 24.141], [0.919, 8.194, 19.274], [4.364, 5.418, 24.513], [7.959, 6.869, 20.504], [7.772, 4.377, 20.841], [2.471, 4.282, 18.879], [0.877, 1.562, 20.825], [9.01, 1.409, 15.165], [7.981, 5.179, 16.866], [10.016, 7.397, 15.175], [6.814, 2.931, 11.022], [10.069, 1.579, 18.595], [4.525, 7.742, 17.082], [5.411, 3.084, 14.771], [0.15, 2.121, 15.685], [7.685, 7.675, 17.136], [2.591, 9.586, 18.889], [9.47, 6.387, 16.756], [2.035, 3.631, 16.08], [4.249, 1.615, 20.481], [9.789, 4.213, 19.028], [2.659, 8.39, 14.759], [0.908, 0.208, 17.051], [7.906, 3.0, 18.334], [2.655, 0.579, 14.932], [2.634, 9.972, 13.542], [7.567, 2.383, 15.832], [5.747, 5.727, 15.13], [2.376, 1.757, 18.588], [2.749, 7.508, 16.39]]}, "structure_after_r2SCAN": {"cell_angstrom": [10.5, 10.5, 30.0], "elements": "Si O O O O O O Si O Si O O Si O Si Si O O O O O O O Si O Si Si Si O Si O O Si O Si O O O Si Si O O O O O O Si Si O O O O O O Si Si O O O O O Si Si O O O O Si O Si O Si O Hf Hf O Hf Hf Hf O O Hf Hf O O Hf Hf O Hf O O O O O O O Hf O Hf Hf O O O Hf O O O O O O Hf O O Hf O O O Hf O O O Hf O O O Hf O Hf O O O O O O O Hf Hf O Hf Hf O O O O O Nb O O O O O La O O O Nb La O O O La La O Nb O O O Nb", "tags": "000101010101000101100110101010011100000101101001111000110010110010111110122221212221221211212122211112212211221111111222222112211121212112212111111111111111111111111111", "positions_angstrom": [[4.192, 7.309, 6.552], [10.113, 2.678, 7.228], [5.676, 0.878, 5.43], [3.833, 4.768, 12.489], [7.445, 2.252, 6.935], [3.449, 7.352, 11.968], [2.158, 2.069, 6.706], [4.816, 8.272, 12.073], [2.629, 6.923, 6.324], [10.353, 4.736, 11.996], [1.363, 6.406, 8.652], [2.365, 5.311, 10.637], [7.486, 5.762, 8.886], [6.693, 7.176, 8.773], [5.198, 10.013, 6.249], [8.524, 0.272, 10.064], [8.448, 8.192, 6.685], [7.654, 5.304, 10.414], [7.294, 0.367, 11.091], [10.499, 6.681, 6.284], [5.989, 3.708, 5.562], [2.844, 2.657, 11.225], [9.016, 8.572, 12.699], [3.377, 1.341, 7.502], [0.74, 9.713, 13.201], [1.363, 6.176, 7.024], [9.816, 9.976, 12.489], [5.959, 2.256, 6.312], [4.515, 9.518, 13.011], [1.162, 3.162, 7.388], [6.44, 9.789, 7.27], [6.545, 4.693, 12.762], [1.311, 4.934, 9.527], [10.268, 6.24, 12.585], [8.837, 1.728, 7.532], [5.156, 6.067, 6.192], [8.263, 9.516, 9.088], [6.666, 4.734, 7.932], [5.213, 7.354, 9.39], [7.513, 4.164, 11.546], [4.788, 8.552, 5.645], [2.867, 5.683, 15.705], [4.811, 5.985, 10.192], [4.737, 2.256, 7.412], [4.877, 1.149, 10.584], [1.644, 3.34, 8.943], [6.424, 5.077, 6.338], [6.183, 1.482, 11.471], [9.861, 10.424, 10.932], [1.121, 4.012, 12.718], [8.964, 3.92, 12.262], [8.926, 6.031, 8.202], [8.643, 1.626, 9.14], [3.774, 10.405, 6.918], [2.697, 3.55, 12.548], [6.52, 6.092, 13.61], [4.245, 7.67, 8.149], [7.83, 5.786, 5.837], [5.219, 8.534, 10.515], [1.404, 4.589, 6.701], [8.044, 6.434, 13.929], [9.389, 7.232, 13.517], [8.938, 6.659, 6.692], [8.978, 0.225, 6.92], [9.174, 10.372, 16.01], [2.813, 1.052, 8.999], [10.45, 4.773, 10.373], [3.259, 1.206, 10.585], [2.618, 0.158, 11.631], [3.659, 5.881, 11.333], [5.914, 7.294, 12.758], [8.029, 9.513, 7.478], [5.907, 4.605, 18.3], [9.709, 1.386, 23.898], [4.461, 9.219, 22.797], [0.962, 7.78, 24.322], [6.21, 1.384, 23.899], [0.962, 2.893, 19.214], [9.709, 6.635, 23.897], [4.397, 9.516, 20.646], [2.711, 8.103, 22.505], [7.959, 9.222, 22.8], [2.71, 6.632, 23.894], [4.213, 3.035, 16.633], [0.957, 5.34, 24.264], [0.96, 3.969, 22.796], [9.668, 5.511, 20.211], [7.955, 5.342, 24.271], [2.696, 0.353, 20.195], [0.996, 9.432, 20.639], [7.961, 2.534, 24.324], [9.833, 6.832, 18.433], [6.21, 2.855, 22.509], [9.785, 9.374, 18.705], [7.961, 7.783, 24.325], [4.459, 7.78, 24.323], [7.959, 3.972, 22.798], [6.181, 7.043, 18.81], [7.936, 8.3, 18.941], [6.201, 0.506, 20.117], [8.0, 9.503, 20.646], [2.71, 2.852, 22.504], [4.458, 2.531, 24.323], [4.46, 8.223, 19.06], [7.955, 0.093, 24.273], [9.698, 0.133, 22.313], [8.024, 1.46, 20.109], [9.056, 0.708, 13.234], [0.962, 2.531, 24.322], [2.706, 0.128, 22.312], [2.739, 5.554, 20.179], [0.235, 5.101, 16.238], [2.754, 6.941, 18.572], [4.376, 2.952, 18.652], [1.013, 4.218, 20.749], [1.14, 8.103, 16.925], [4.414, 6.767, 20.48], [0.961, 9.219, 22.796], [9.709, 8.107, 22.509], [6.205, 0.132, 22.313], [0.957, 0.09, 24.266], [4.46, 3.97, 22.796], [2.707, 5.378, 22.311], [3.12, 2.911, 13.952], [6.208, 9.508, 18.763], [6.21, 6.632, 23.898], [6.204, 5.381, 22.311], [6.201, 5.529, 20.22], [6.027, 1.804, 18.51], [0.95, 6.666, 20.423], [4.46, 0.089, 24.268], [5.934, 1.642, 13.036], [6.211, 8.105, 22.509], [4.494, 4.216, 20.525], [9.698, 5.382, 22.312], [6.334, 6.238, 16.921], [9.69, 0.341, 20.182], [9.71, 2.856, 22.509], [2.71, 1.383, 23.896], [1.004, 8.101, 19.054], [4.46, 5.338, 24.267], [8.062, 6.793, 20.289], [7.871, 4.294, 20.572], [2.552, 4.186, 18.648], [0.964, 1.48, 20.626], [8.982, 1.334, 15.015], [8.074, 5.158, 16.689], [10.026, 7.46, 14.976], [6.813, 2.893, 10.912], [10.135, 1.501, 18.408], [4.619, 7.669, 16.89], [5.452, 3.069, 14.67], [0.111, 2.054, 15.527], [7.767, 7.643, 16.92], [2.674, 9.478, 18.644], [9.549, 6.391, 16.54], [2.041, 3.523, 15.925], [4.321, 1.535, 20.254], [9.927, 4.155, 18.767], [2.742, 8.313, 14.655], [0.908, 0.075, 16.832], [8.001, 2.95, 18.157], [2.551, 0.507, 14.907], [2.636, 9.919, 13.495], [7.57, 2.346, 15.703], [5.784, 5.698, 14.993], [2.435, 1.655, 18.377], [2.832, 7.365, 16.258]]}, "run_times": ["melt and quench of 2 cells with the learned potential PET-MAD, 64 runs (168 atoms): 2,417 to 5,120 s each on 4 vCPUs (AMD EPYC, Intel Xeon).", "r²SCAN relaxation, 127 runs (168 atoms): 125 to 1,059 s each on 16 vCPUs (AMD EPYC, Intel Xeon).", "HSE06 single point, 4 runs (168 atoms): 414 to 1,059 s each on 16 vCPUs (AMD EPYC, Intel Xeon)."]}